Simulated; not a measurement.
{"formula": "Y4NiZn3", "space_group": "P4/mmm", "property": "electric field gradients and quadrupole couplings", "method": {"name": "r²SCAN", "program": "dft", "known_error": "In our tests on 74 crystals, 83 quadrupole couplings of various elements lay typically 10% from the measured ones, and within 25% four times in five, though small ones can be far off."}, "caution": "Some of these results are doubtful; see the notes after them.", "structure": {"cell": {"a": 3.508, "c": 14.108}, "sites": [["Y", "2g", 0, 0, 0.115], ["Y", "2g", 0, 0, 0.3721], ["Ni", "1c", 0.5, 0.5, 0], ["Zn", "1d", 0.5, 0.5, 0.5], ["Zn", "2h", 0.5, 0.5, 0.2454]], "relaxed_in": "r²SCAN", "starting_structure": "a calculated one from the Alexandria database"}, "values": {"sites": null}, "ground_state": {"method": "r²SCAN", "program": "dft", "energy_above_hull_meV_per_atom": 15, "magnetic_order": "none"}, "notes_on_the_results": {"notes": ["The gradients are for atoms at rest. Vzz is the tensor's principal value of largest size, in 10²¹ V/m², and η its asymmetry. C_Q is the size of eQVzz/h, for ⁶⁷Zn, which has spin 5/2 and Q = +122 mb (Stone, IAEA, INDC(NDS)-0833, 2021). A site's number counts its element's sites in the structure's order. None is given as a value, since a gradient at Zn didn't settle.", "The gradient at Zn1 didn't settle, since its Vzz of about −0.18 changes by 0.05 on a coarser mesh of k-points.", "The gradient at Zn2 didn't settle, since its Vzz of about +0.04 changes by 0.06 on a coarser mesh of k-points.", "Vzz at other sites: Y1 +0.59, Y2 −0.41, Ni −0.10. Vzz at Ni is unsure, since it changes much with the k-points.", "At another element's site that isn't called unsure, a coarser mesh of k-points may change the gradient by up to a quarter, or by 0.04 × 10²¹ V/m² where it is small."]}, "run_times": {"this_property": ["r²SCAN single point with electric field gradients (8 atoms, 2,312 k-points): 15 s on 16 vCPUs (AMD EPYC).", "r²SCAN single point with electric field gradients (8 atoms, 1,014 k-points): 21 s on 4 vCPUs (AMD EPYC).", "Together these used 5.4 vCPU-minutes."]}}